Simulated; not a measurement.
{"formula": "Rb2LiRuF6", "space_group": "Fm-3m", "property": "electric field gradients and quadrupole couplings", "method": {"name": "r²SCAN", "program": "dft", "known_error": "In our tests on 74 crystals, none a known magnet or with a U, 83 quadrupole couplings lay typically 10% from the measured ones, but small ones can be far off, and in four salts with nearly degenerate d orbitals Fe's Mössbauer splittings were mostly 1.6 to 3 times too large."}, "notes": ["The gradients are for atoms at rest. Vzz is the tensor's principal value of largest size. A coupling is the size of eQVzz/h, for the isotope's tabulated quadrupole moment Q (Stone, IAEA, INDC(NDS)-0833, 2021).", "The remaining notes are on the crystal's structure and ground state.", "r²SCAN can choose the wrong magnetic order, or give one to a crystal that really has none."], "caution": "The crystal's structure or ground state is in some doubt; see the notes after the results.", "values": {"sites": {"Rb": {"Vzz_1e21_V_per_m2": 0.99, "asymmetry": 0.0, "isotope": "87Rb", "quadrupole_coupling_size_MHz": 3.2, "highest_NQR_line_MHz": 1.6}, "Li": {"Vzz_1e21_V_per_m2": -0.053, "asymmetry": 0.0, "isotope": "7Li", "quadrupole_coupling_size_MHz": 0.052, "highest_NQR_line_MHz": 0.026}, "Ru": {"Vzz_1e21_V_per_m2": -23.4, "asymmetry": 0.0, "isotope": "101Ru", "quadrupole_coupling_size_MHz": 261, "highest_NQR_line_MHz": 78.2}, "F": {"Vzz_1e21_V_per_m2": 12.9, "asymmetry": 0.0, "Vzz_axis": "along ⟨100⟩ (along its bonds to Li and Ru)"}}}, "structure": {"cell": {"a": 8.242}, "sites": [["Rb", "8c", 0.25, 0.25, 0.25], ["Li", "4a", 0, 0, 0], ["Ru", "4b", 0.5, 0.5, 0.5], ["F", "24e", 0.2556, 0, 0]], "relaxed_in": "r²SCAN", "starting_structure": "a calculated one from the Materials Project"}, "ground_state": {"method": "r²SCAN", "program": "dft", "energy_above_hull_meV_per_atom": 13, "magnetic_order": "antiferromagnetic", "kind_of_order_is_decided_in_this_method": false}, "notes_on_the_results": {"notes": ["Among the atoms of F, Vzz lies along 3 different directions.", "By Löwdin's projections, F's p orbital along the axis of Vzz holds 1.78 electrons, and the two across it 1.97 each on average. These counts move charge from anions to cations, so they compare only between sites with like neighbours, and to about 0.03 electron. In our tests an imbalance of under 0.2 electron followed the gradient poorly.", "The gradients are those of the magnetic state, whose order, uneven filling of the orbitals or slight distortion can give a site a gradient or an asymmetry that the structure's symmetry forbids. Where it makes a site's atoms differ, the largest is given. Vzz runs from +12.3 to +12.9 at F. An NQR line leaves out the hyperfine field of that order, which would split it.", "The remaining notes are on the crystal's structure and ground state.", "The magnetic order is undecided, since the lowest states are too close to rank with confidence.", "A distortion to a lower symmetry strains the crystal by up to 0.7% and shifts atoms by up to 0.03 Å, which is averaged out in the structure that is given.", "Without a U, the gap in r²SCAN of a compound with moments on an open d shell can be several times too narrow.", "The ground state leaves out spin–orbit coupling, which is strong on Ru, and can change or remove the moments, and with them the order and any gap."]}, "run_times": {"this_property": ["r²SCAN single point with electric field gradients (20 atoms, 150 k-points, spin-polarised): 21 s on 16 vCPUs (Intel Xeon).", "r²SCAN single point (20 atoms, 150 k-points, spin-polarised): 38 s on 16 vCPUs (Intel Xeon).", "Together these used 16 vCPU-minutes."]}}